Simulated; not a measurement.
{"material": "amorphous MgZrO₃ on Ge", "family": "amorphous insulators on silicon, germanium and other cubic channels", "design": {"channel": "Ge", "host": "Mg", "guest": "Zr", "share": 0.5, "nitrogen": 0}, "what": "one cell of amorphous MgZrO₃", "formula": "Mg22Zr22O66", "method": "Quenched from the melt with the learned potential PET-MAD, which also gave the vibrations, and relaxed with its cell in r²SCAN (our DFT code). The gap with vibrations is from one snapshot, so its difference from the gap at rest is noisy. A gap is at Γ. It passes over one filled level for every 20 anions, and up to as many empty ones that are spread over fewer than ten atoms. The optical permittivity is from r²SCAN in VASP.", "check_against_measurements": {"summary": "This method failed its check, against internal photoemission from one group on 12 channels and photoemission from seven groups on silicon. Between channels, a change in the insulator's conduction edge over the channel's valence edge was 0.68 eV off (root mean square), where 0.5 was allowed and predicting no change gives 0.70. A change of insulator was 0.69 eV off for electrons, against 0.64, and 0.87 for holes, against 0.92. Without silica, both were about twice as far off as predicting no change. Against internal photoemission, the conduction edges of insulators other than silica lay 0.5 eV too low on silicon, on average, and 0.5 eV too high on germanium. Barriers for holes were 0.7 eV too high on average, and Al₂O₃'s and HfO₂'s on silicon 0.9 to 2.3 eV too high. Nine of the alloy channels weren't compared, SiGe among them. The channel's gap, which the barrier for electrons subtracts, is unchecked, as are the density, the permittivity and the bonds.", "properties": {}}, "caveats": ["By our own rule, a cell is partly crystallised if its cations' strongest Bragg peak is over half a perfect crystal's. Glassy ones have 0.15 to 0.4 of it, and some lie between.", "The hybrid's gaps of these glasses can miss those of real films by about 2 eV either way. Silica's is 9.9 eV against a measured 8.9 (Afanas'ev and Stesmans, 2000)."], "quench_ps": 14.4, "partly_crystallised": false, "density_g_cm3": 4.555, "optical_permittivity_zz": 3.936, "gap_ev": {"r2scan": 4.296, "hse06": 5.393, "dielectric_dependent_pbe0": 6.199, "dielectric_dependent_pbe0_with_vibrations": 6.092}, "cations": {"Mg": {"anions_around": 5.091, "median_bond_angstrom": 2.044}, "Zr": {"anions_around": 6.636, "median_bond_angstrom": 2.145}}, "largest_force_left_ev_angstrom": 0.032, "structure_from_learned_potential": {"lattice_angstrom": [[11.017, 0.0, 0.0], [0.0, 11.017, 0.0], [0.0, 0.0, 11.017]], "sites_fractional": [["O", 0.5773, 0.8637, 0.5917], ["Mg", 0.8871, 0.8402, 0.9348], ["O", 0.5325, 0.474, 0.0286], ["O", 0.2781, 0.3811, 0.6829], ["Mg", 0.5982, 0.5914, 0.1736], ["O", 0.0151, 0.533, 0.381], ["Mg", 0.8956, 0.6578, 0.7363], ["O", 0.3043, 0.976, 0.5096], ["O", 0.0243, 0.4191, 0.5909], ["Zr", 0.2214, 0.0123, 0.1291], ["O", 0.0289, 0.481, 0.0886], ["Zr", 0.5963, 0.8147, 0.4033], ["O", 0.7189, 0.6031, 0.7287], ["Zr", 0.3679, 0.5379, 0.732], ["O", 0.1146, 0.7929, 0.5172], ["O", 0.068, 0.6041, 0.7343], ["O", 0.6718, 0.0854, 0.7662], ["Zr", 0.9043, 0.0603, 0.0694], ["Mg", 0.3755, 0.5895, 0.4259], ["O", 0.4743, 0.4632, 0.5654], ["O", 0.5802, 0.8682, 0.8898], ["Mg", 0.7767, 0.3632, 0.3478], ["Mg", 0.251, 0.8368, 0.4121], ["O", 0.309, 0.481, 0.907], ["Zr", 0.1122, 0.2974, 0.0703], ["O", 0.3318, 0.0934, 0.2379], ["O", 0.7623, 0.9168, 0.0533], ["O", 0.435, 0.5603, 0.2443], ["Mg", 0.3696, 0.5672, 0.0561], ["Zr", 0.5905, 0.2376, 0.7102], ["O", 0.6554, 0.6527, 0.4623], ["O", 0.743, 0.1765, 0.0129], ["Zr", 0.5075, 0.1253, 0.2476], ["O", 0.95, 0.6653, 0.9358], ["O", 0.0835, 0.3253, 0.2553], ["Zr", 0.1234, 0.5778, 0.9123], ["O", 0.9179, 0.6812, 0.5551], ["Zr", 0.6476, 0.503, 0.878], ["O", 0.4508, 0.2614, 0.3716], ["Mg", 0.0069, 0.1369, 0.3178], ["O", 0.7554, 0.5021, 0.2325], ["Mg", 0.8123, 0.8583, 0.2206], ["Zr", 0.3565, 0.3131, 0.5162], ["O", 0.7896, 0.4641, 0.4884], ["O", 0.9819, 0.2076, 0.9729], ["O", 0.0889, 0.3969, 0.8821], ["O", 0.4232, 0.7733, 0.3822], ["Zr", 0.3794, 0.8154, 0.8892], ["Mg", 0.3201, 0.0843, 0.8517], ["O", 0.0511, 0.0071, 0.4305], ["O", 0.1815, 0.1404, 0.7495], ["O", 0.8179, 0.8163, 0.3942], ["O", 0.0747, 0.1199, 0.1553], ["Mg", 0.647, 0.5167, 0.5757], ["Zr", 0.8621, 0.5694, 0.0797], ["O", 0.8564, 0.0425, 0.2572], ["O", 0.0108, 0.9042, 0.0702], ["O", 0.6834, 0.2341, 0.2729], ["O", 0.2634, 0.6876, 0.8393], ["O", 0.8908, 0.0119, 0.8867], ["O", 0.1968, 0.643, 0.0965], ["O", 0.9009, 0.2454, 0.4185], ["Zr", 0.1085, 0.3202, 0.7167], ["Mg", 0.8294, 0.0132, 0.7197], ["O", 0.9398, 0.2241, 0.7267], ["O", 0.2582, 0.2037, 0.9899], ["Mg", 0.8496, 0.3264, 0.5989], ["Zr", 0.836, 0.6237, 0.3926], ["Mg", 0.0808, 0.7706, 0.1622], ["O", 0.269, 0.4305, 0.3896], ["O", 0.9171, 0.6964, 0.2093], ["O", 0.7032, 0.6461, 0.0072], ["O", 0.2863, 0.6168, 0.5867], ["O", 0.4958, 0.2711, 0.1249], ["O", 0.0162, 0.9726, 0.6714], ["Mg", 0.3475, 0.7331, 0.2184], ["Zr", 0.7519, 0.115, 0.4163], ["Mg", 0.6741, 0.3169, 0.1096], ["Zr", 0.6274, 0.0496, 0.9508], ["O", 0.275, 0.4056, 0.1237], ["O", 0.536, 0.008, 0.102], ["O", 0.486, 0.1703, 0.8863], ["Zr", 0.9472, 0.8757, 0.5211], ["O", 0.2189, 0.8648, 0.2312], ["O", 0.4414, 0.1774, 0.6192], ["O", 0.4378, 0.7388, 0.058], ["O", 0.2155, 0.6568, 0.3438], ["O", 0.8152, 0.8227, 0.7569], ["Mg", 0.3997, 0.3815, 0.2512], ["Mg", 0.4493, 0.9922, 0.606], ["Mg", 0.6069, 0.8141, 0.0642], ["Zr", 0.4061, 0.3244, 0.9698], ["O", 0.811, 0.0045, 0.5448], ["O", 0.6899, 0.2332, 0.5506], ["O", 0.7801, 0.419, 0.9881], ["O", 0.1738, 0.2305, 0.5185], ["O", 0.384, 0.942, 0.7603], ["O", 0.599, 0.0102, 0.3716], ["Mg", 0.8452, 0.2812, 0.8808], ["Mg", 0.0278, 0.0903, 0.8184], ["O", 0.7291, 0.3629, 0.7592], ["O", 0.5036, 0.3945, 0.8072], ["Mg", 0.0564, 0.3507, 0.4306], ["Zr", 0.1611, 0.054, 0.5733], ["Zr", 0.1048, 0.6116, 0.5466], ["Zr", 0.6384, 0.7791, 0.7374], ["O", 0.2778, 0.9482, 0.9694], ["Zr", 0.1564, 0.5125, 0.2468], ["O", 0.6463, 0.7628, 0.2304], ["O", 0.5038, 0.655, 0.7965]]}, "structure_after_r2scan": {"lattice_angstrom": [[10.814, 0.115, 0.025], [0.115, 11.115, 0.064], [0.025, 0.064, 10.913]], "sites_fractional": [["O", 0.5791, 0.8591, 0.592], ["Mg", 0.8903, 0.8601, 0.9088], ["O", 0.5394, 0.471, 0.0415], ["O", 0.2803, 0.3734, 0.6929], ["Mg", 0.5945, 0.5972, 0.1794], ["O", 0.007, 0.5471, 0.373], ["Mg", 0.9033, 0.6446, 0.7377], ["O", 0.3139, 0.9647, 0.5137], ["O", 0.0342, 0.4084, 0.5787], ["Zr", 0.2089, 0.0206, 0.1217], ["O", 0.0306, 0.497, 0.0764], ["Zr", 0.5896, 0.8166, 0.4041], ["O", 0.7262, 0.5964, 0.7273], ["Zr", 0.3694, 0.5312, 0.7361], ["O", 0.116, 0.7798, 0.5459], ["O", 0.074, 0.5791, 0.735], ["O", 0.6485, 0.0873, 0.7471], ["Zr", 0.8906, 0.0695, 0.0791], ["Mg", 0.3808, 0.6114, 0.4161], ["O", 0.4938, 0.4221, 0.589], ["O", 0.5848, 0.8687, 0.8804], ["Mg", 0.847, 0.368, 0.3182], ["Mg", 0.2235, 0.8497, 0.409], ["O", 0.3064, 0.4827, 0.9161], ["Zr", 0.1, 0.3035, 0.074], ["O", 0.3289, 0.0688, 0.2445], ["O", 0.7736, 0.9161, 0.0545], ["O", 0.4285, 0.5565, 0.2477], ["Mg", 0.3739, 0.5685, 0.0614], ["Zr", 0.575, 0.2546, 0.71], ["O", 0.6316, 0.6442, 0.4603], ["O", 0.7352, 0.1861, 0.0165], ["Zr", 0.4991, 0.1122, 0.2394], ["O", 0.9652, 0.6898, 0.9368], ["O", 0.0419, 0.3535, 0.2487], ["Zr", 0.1266, 0.5714, 0.9115], ["O", 0.9181, 0.6669, 0.5582], ["Zr", 0.6491, 0.5037, 0.8797], ["O", 0.4508, 0.2526, 0.3715], ["Mg", 0.002, 0.0942, 0.3418], ["O", 0.7666, 0.5197, 0.2289], ["Mg", 0.8071, 0.859, 0.2319], ["Zr", 0.3557, 0.305, 0.5186], ["O", 0.795, 0.4581, 0.4738], ["O", 0.9786, 0.2022, 0.976], ["O", 0.0886, 0.3859, 0.8879], ["O", 0.4148, 0.7856, 0.3646], ["Zr", 0.3814, 0.8123, 0.8828], ["Mg", 0.324, 0.0834, 0.8619], ["O", 0.0687, 0.978, 0.4521], ["O", 0.1772, 0.1373, 0.7673], ["O", 0.8078, 0.8107, 0.4098], ["O", 0.0642, 0.1309, 0.176], ["Mg", 0.653, 0.5046, 0.571], ["Zr", 0.8606, 0.5888, 0.0749], ["O", 0.8555, 0.0299, 0.261], ["O", 0.0282, 0.944, 0.0189], ["O", 0.7158, 0.2519, 0.2701], ["O", 0.2636, 0.6872, 0.8366], ["O", 0.8442, 0.0331, 0.8751], ["O", 0.2013, 0.6498, 0.0982], ["O", 0.9188, 0.231, 0.4257], ["Zr", 0.1088, 0.3122, 0.7194], ["Mg", 0.8253, 0.0751, 0.6964], ["O", 0.9344, 0.2228, 0.7255], ["O", 0.254, 0.197, 0.0062], ["Mg", 0.86, 0.3266, 0.5849], ["Zr", 0.8294, 0.6244, 0.3922], ["Mg", 0.07, 0.7846, 0.1121], ["O", 0.2492, 0.4166, 0.3894], ["O", 0.9208, 0.7173, 0.1955], ["O", 0.7025, 0.6543, 0.9939], ["O", 0.3005, 0.5963, 0.5792], ["O", 0.4914, 0.269, 0.1331], ["O", 0.0179, 0.968, 0.6945], ["Mg", 0.3288, 0.7474, 0.2069], ["Zr", 0.7439, 0.1331, 0.4154], ["Mg", 0.6691, 0.3281, 0.1127], ["Zr", 0.6446, 0.0504, 0.9325], ["O", 0.2655, 0.4007, 0.1306], ["O", 0.5456, 0.0092, 0.092], ["O", 0.4831, 0.1759, 0.8877], ["Zr", 0.9409, 0.863, 0.5545], ["O", 0.1878, 0.8695, 0.2206], ["O", 0.4349, 0.1717, 0.6208], ["O", 0.4417, 0.7368, 0.0565], ["O", 0.2107, 0.6576, 0.3539], ["O", 0.8297, 0.8142, 0.737], ["Mg", 0.3956, 0.3794, 0.2574], ["Mg", 0.4598, 0.9945, 0.6125], ["Mg", 0.6077, 0.8223, 0.0625], ["Zr", 0.4009, 0.3216, 0.9792], ["O", 0.8253, 0.0127, 0.5327], ["O", 0.6972, 0.2341, 0.5603], ["O", 0.7897, 0.4285, 0.9884], ["O", 0.1818, 0.211, 0.5303], ["O", 0.3675, 0.9446, 0.7565], ["O", 0.6003, 0.0136, 0.3703], ["Mg", 0.8448, 0.2866, 0.8834], ["Mg", 0.0226, 0.0769, 0.8408], ["O", 0.7246, 0.3634, 0.7641], ["O", 0.4996, 0.3983, 0.8239], ["Mg", 0.0828, 0.3265, 0.4259], ["Zr", 0.1751, 0.036, 0.5981], ["Zr", 0.1083, 0.6012, 0.5354], ["Zr", 0.6477, 0.772, 0.7341], ["O", 0.2912, 0.9433, 0.9786], ["Zr", 0.1479, 0.5236, 0.2441], ["O", 0.648, 0.7644, 0.2304], ["O", 0.5062, 0.6524, 0.7928]]}, "run_times": ["r²SCAN and HSE06 on the channel's crystal in our DFT code (8 atoms): 44 s on 16 vCPUs (Intel Xeon).", "melt, quench and vibrations of the glass with PET-MAD, 6 runs (110 atoms): 1,913 to 2,056 s each on 4 vCPUs (AMD EPYC).", "r²SCAN relaxation of the glass in our DFT code, 6 runs (110 atoms): 125 to 583 s each on 16 vCPUs (AMD EPYC).", "levels of the glass in our DFT code, once with HSE06 and twice with dielectric-dependent PBE0, 6 runs (110 atoms): 225 to 669 s each on 16 vCPUs (AMD EPYC).", "melt and quench of the insulator on the channel with PET-MAD, 10 runs (239 atoms): 632 to 1,253 s each on 16 vCPUs (AMD EPYC, Intel Xeon).", "r²SCAN relaxation of the stack in our DFT code, 10 runs (239 atoms): 244 to 863 s each on 16 vCPUs (AMD EPYC, Intel Xeon)."]}